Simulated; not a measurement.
{"formula": "La6Pt5Cu", "space_group": "P-1", "property": "orbital make-up of the electronic states", "method": {"name": "r²SCAN, with Löwdin's projections of the states", "program": "our DFT code", "known_error": "In our tests on 61 crystals, our DFT code and VASP agreed within 0.05 eV on a centre and 1 point on a share nine times in ten, but another choice of orbitals often changes a share by 10 to 60% of itself, and typically moves a centre by 0.1 eV, or by 0.3 for an early metal's d and 0.7 for a metal's p."}, "notes": ["Our DFT code projects the states on free atoms' orbitals, made orthogonal by Löwdin's method, and our own script averages over energy, so counts and shares are approximate.", "A shell's centre is the mean energy of the middle 80% of its filled states, over all its element's atoms, and its marks are the means around their 10% and 90% points. Its count includes its share of the bonds, so a formally empty shell has one too.", "Energies are from the Fermi level, and states are counted down to −12 eV, or −17 for La 5d. A shell may have gaps between its marks, so its centre is a mean and needn't be a level. Weight in a distant band can pull a mark far out, and the centre too.", "Densities of states are of both spins, and are converged to about 5%, except beside narrow peaks and in dips. Those at the Fermi level are averaged over about 0.1 eV, so beside a steep edge they take in its tail.", "The rest of the states lies in shells that aren't named, such as most elements' outer s, or in no orbital, as between the atoms. Most metals' empty p shells aren't projected on, so their neighbours' counts and shares take in part of that weight.", "The d shell of La is wide enough to take in part of the neighbours' states, so its weight in the filled states and at the Fermi level can be too high.", "The f shell of La is empty in the free atom, so its count is mixed in from other states, and its weight in the filled states and at the Fermi level depends much on the projection.", "These states are calculated without spin–orbit coupling, which would split Pt 5d."], "values": {"filled_shells": {"La 5d": {"electrons_per_atom": 2.2, "centre_eV": -2.68, "lower_mark_eV": -4.6, "upper_mark_eV": -0.3}, "La 4f": {"electrons_per_atom": 0.2, "centre_eV": -2.51, "lower_mark_eV": -4.0, "upper_mark_eV": -0.3}, "Pt 5d": {"electrons_per_atom": 8.9, "centre_eV": -3.41, "lower_mark_eV": -4.2, "upper_mark_eV": -2.5}, "Cu 3d": {"electrons_per_atom": 9.7, "centre_eV": -2.78, "lower_mark_eV": -3.5, "upper_mark_eV": -2.3}}, "states_at_the_fermi_level_per_eV_per_atom": 0.66, "mean_states_per_eV_per_atom_in_ranges_from_the_fermi_level": {"−1.5 to 0 eV": 0.39, "−0.3 to 0 eV": 0.59, "0 to 0.3 eV": 0.75, "0 to 1.5 eV": 0.96}, "shares_at_the_fermi_level_percent": {"La 5d": 60, "Pt 5d": 8, "La 4f": 7, "Cu 3d": 1, "the rest": 23}, "states_at_the_fermi_level_per_eV_per_atom_of_its_element": {"La 5d": 0.79, "La 4f": 0.097, "Pt 5d": 0.13, "Cu 3d": 0.091}}, "structure": {"cell": {"a": 5.595, "b": 7.886, "c": 7.939, "alpha": 101.29, "beta": 105.55, "gamma": 110.43}, "sites": [["La", "2i", 0.095, 0.775, 0.2815], ["La", "2i", 0.3015, 0.9449, 0.7661], ["La", "2i", 0.3829, 0.4172, 0.2319], ["Pt", "1a", 0, 0, 0], ["Pt", "2i", 0.2149, 0.636, 0.9361], ["Pt", "2i", 0.3005, 0.1904, 0.5042], ["Cu", "1g", 0, 0.5, 0.5]], "relaxed_in": "r²SCAN", "starting_structure": "a calculated one from the Alexandria database"}, "ground_state": {"method": "r²SCAN", "program": "our DFT code", "energy_above_hull_meV_per_atom": 104, "magnetic_order": "none"}, "notes_on_the_results": {"notes": ["Within 1.5 eV of the Fermi level the density of states, per eV and atom and averaged over about 0.1 eV, is highest (1.40) at the upper end of that range. Within 1.5 eV of the Fermi level it is lowest (0.082) at −1.40 eV."]}, "run_times": {"this_property": ["Our DFT code, r²SCAN single point with density of states (12 atoms, 175 k-points, 1,260-point k-mesh for the density of states): 3.5 min on 16 vCPUs (Intel Xeon)."]}}